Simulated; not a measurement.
{"formula": "PbBi4Te7", "space_group": "P-3m1", "property": "lattice thermal conductivity", "of": {"temperature_K": 300}, "method": {"name": "the phonons' Boltzmann equation with three-phonon, four-phonon and isotope scattering, and wave-like tunnelling between branches, on forces from r²SCAN+rVV10", "program": "The DFT code, phono3py 4.13 and FourPhonon 1.3, with our own scripts for the force constants", "known_error": "In our test of r²SCAN+rVV10 near 300 K on 14 crystals of layers or chains, and none of molecules, it was typically a factor of 1.4 from the measured value, and mostly too high."}, "notes": ["The crystal is taken as perfectly ordered, and any mixing of its elements on one kind of site, as in a solid solution, would usually lower the conductivity, and greatly if their masses differ widely.", "The conductivity is a mean over directions, for the perfect lattice as it is at 0 K, whether or not that survives to this temperature.", "The force constants were fitted to the forces in 90 randomly displaced supercells, with Born charges found by perturbation theory with r²SCAN.", "Across weak bonds the value is the least sure: in three layered crystals, other random supercells moved it by 11 to 24%, and the ratio of the best direction to the worst by up to 37%.", "The strongest bonds set the cubic forces' share, which says little of a loosely held atom.", "The carriers' medians are weighted by the heat that each mode carries, and that of the free path needn't be the product of the other two. These medians follow whichever modes still carry the heat, so more scattering can raise them.", "The carriers' speed along a direction is only its part that way, and the figures that name no direction are of the mean.", "Branches are counted from the lowest at each wavevector.", "The phonons' mesh has 675 wavevectors, and a listed mode's share of the heat is that of all its equivalent wavevectors together. The modes nearest Γ also stand for the longer waves that the mesh misses, so their shares, and those of the lowest frequencies, depend on the mesh.", "Tunnelling between branches is in the conductivity, and is left out of the shares of the heat and of the medians.", "An element's sites are numbered in the order in which the structure lists them.", "Wavevectors q are in the reciprocal axes of the conventional cell.", "The vibrations are calculated without spin–orbit coupling, which can shift them with such heavy atoms.", "The remaining notes are on the crystal's structure and ground state.", "The ground state's two gaps alone don't show whether spin–orbit coupling has inverted the bands.", "Without spin–orbit coupling, the gap in r²SCAN+rVV10 of a compound of Pb, Bi or Po can be far wider than the real one, as it is in PbTe and Bi₂Te₃.", "With spin–orbit coupling a gap in r²SCAN+rVV10 is usually too narrow, unless the bands are inverted, so it needn't be nearer the real one than the gap without."], "structure": {"cell": {"a": 4.423, "c": 24.685}, "sites": [["Pb", "1a", 0, 0, 0], ["Bi", "2d", "1/3", "2/3", 0.1616], ["Bi", "2d", "1/3", "2/3", 0.4179], ["Te", "1b", 0, 0, 0.5], ["Te", "2c", 0, 0, 0.2299], ["Te", "2d", "1/3", "2/3", 0.651], ["Te", "2d", "1/3", "2/3", 0.9207]], "relaxed_in": "r²SCAN+rVV10", "starting_structure": "a calculated one from the Materials Project"}, "values": {"conductivity_W_per_m_K": 1.2, "conductivity_by_axis_W_per_m_K": {"a": 1.6, "b": 1.6, "c": 0.52}, "isotopically_pure_conductivity_W_per_m_K": 1.2, "conductivity_in_100_nm_grains_W_per_m_K": 0.94, "conductivity_by_axis_within_one_100_nm_grain_W_per_m_K": {"a": 1.2, "b": 1.2, "c": 0.32}, "frequency_below_which_heat_is_carried_in_100_nm_grains_cm-1": {"50%": 32, "90%": 93}, "percent_of_heat_by_the_lowest_three_branches_in_100_nm_grains": 39, "lattice_thermal_diffusivity_mm2_per_s": 1.0, "isochoric_heat_capacity_MJ_per_m3_K": 1.17, "heat_carriers": {"median_free_path_nm": 20, "median_speed_km_per_s": 1.1, "median_lifetime_ps": 17, "percent_of_heat_capacity_that_carries_half_the_heat": 1.9}, "heat_carriers_along_the_best_direction": {"median_speed_km_per_s": 0.84, "median_lifetime_ps": 16, "percent_of_heat_capacity_that_carries_half_the_heat": 1.8}, "heat_carriers_along_the_worst_direction": {"median_speed_km_per_s": 0.81, "median_lifetime_ps": 52, "percent_of_heat_capacity_that_carries_half_the_heat": 0.16}, "frequency_below_which_heat_is_carried_cm-1": {"50%": 26, "90%": 83}, "percent_of_heat_by_frequency_cm-1": {"0 to 20": 38, "20 to 40": 35, "40 to 60": 13, "60 to 80": 3, "80 to 100": 5, "100 to 120": 4, "over 120": 3}, "percent_of_heat_by_branch": {"1": 21, "2": 16, "3": 11, "4": 8, "5": 11, "6": 7, "7 to 36": 26}, "modes_that_carry_the_most_heat": [{"branch": 5, "at": "q = (0, 1/15, 1/3)", "equivalent_wavevectors": 6, "frequency_cm-1": 18, "speed_km_per_s": 2.2, "lifetime_ps": 57, "percent_of_heat": 3.6}, {"branch": 2, "at": "q = (1/15, 0, 1/3)", "equivalent_wavevectors": 6, "frequency_cm-1": 9, "speed_km_per_s": 1.2, "lifetime_ps": 180, "percent_of_heat": 3.4}, {"branch": 2, "at": "q = (1/15, 0, 0)", "equivalent_wavevectors": 6, "frequency_cm-1": 10, "speed_km_per_s": 1.8, "lifetime_ps": 60, "percent_of_heat": 3.3}, {"branch": 3, "at": "q = (0, 0, 1/3)", "equivalent_wavevectors": 2, "frequency_cm-1": 10, "speed_km_per_s": 2.0, "lifetime_ps": 150, "percent_of_heat": 2.8}, {"branch": 1, "at": "q = (1/15, 0, 1/3)", "equivalent_wavevectors": 6, "frequency_cm-1": 8, "speed_km_per_s": 1.1, "lifetime_ps": 190, "percent_of_heat": 2.8}, {"branch": 1, "at": "q = (1/15, 0, 0)", "equivalent_wavevectors": 6, "frequency_cm-1": 10, "speed_km_per_s": 1.8, "lifetime_ps": 52, "percent_of_heat": 2.6}, {"branch": 1, "at": "q = (1/15, 1/15, 1/3)", "equivalent_wavevectors": 12, "frequency_cm-1": 14, "speed_km_per_s": 1.5, "lifetime_ps": 42, "percent_of_heat": 1.9}, {"branch": 5, "at": "q = (1/15, 0, 0)", "equivalent_wavevectors": 6, "frequency_cm-1": 17, "speed_km_per_s": 1.9, "lifetime_ps": 33, "percent_of_heat": 1.8}], "heat_capacity_weighted_anharmonic_linewidth_percent_of_frequency": 2.3, "cubic_forces_at_classical_thermal_displacements_percent_of_harmonic": 22, "four_phonon_percent_of_heat_carrying_phonons_scattering": 8, "tunnelling_percent_of_conductivity": 13}, "measured": ["Measured: thermal conductivity 0.52 W/(m K) (along c, 295 K, less the electrons' part, phonon part of the measured thermal conductivity).", "Measured: thermal conductivity 1.71 W/(m K) (in the basal plane, 295 K, less the electrons' part, phonon part of the measured thermal conductivity)."], "ground_state": {"method": "r²SCAN+rVV10", "program": "dft", "energy_above_hull_meV_per_atom": 1, "magnetic_order": "none"}, "notes_on_the_results": {"notes": ["The conductivity would be 9% higher without four-phonon scattering, and 2% lower in the relaxation-time approximation.", "Our own correction for the longest sound waves, which phono3py's mesh samples poorly, gives 9% of the conductivity.", "The grains' walls are taken to scatter every phonon. The conductivity in grains includes 0.15 W/(m K) of tunnelling, which was calculated again with the walls' scattering added to the modes' widths. The values by axis within one grain include tunnelling.", "Tunnelling isn't calculated again for the mean values without four-phonon scattering and with one isotope of each element, but is held at 0.15 W/(m K).", "By the fitted force constants, the lowest optical mode at Γ is 14 cm⁻¹, moving the atoms mostly perpendicular to c, with 54% of its kinetic energy on Bi (36% on Bi2 and 17% on Bi1) and 37% on Te (15% on Te3); and the lowest mode of the waves that double the cell, at A, is 10 cm⁻¹, moving the atoms mostly perpendicular to c, with 40% of its kinetic energy on Te (20% on Te4 and 20% on Te2), 39% on Bi (39% on Bi1) and 20% on Pb. Under 40 cm⁻¹ the fit can be off by tens of cm⁻¹, and can hide a weak instability. A mode can be low because its atoms are heavy, so these shares needn't show which atom is held most loosely.", "A separate calculation of its harmonic spectrum, by frozen waves, found no imaginary mode at its own wavevectors."]}, "run_times": {"this_property": ["Drawing of randomly displaced supercells: 2 s on 4 vCPUs (AMD EPYC).", "r²SCAN+rVV10 single point, 94 runs: from 9 s (36 atoms, 8 k-points) to 44 s (60 atoms, 12 k-points) on 16 vCPUs (AMD EPYC), summing to 33 min.", "r²SCAN DFPT permittivity and Born charges with their ground state (12 atoms, 144 k-points, 288-point k-mesh for the density and further k-points of its own for the field's response): 2.4 min on 16 vCPUs (AMD EPYC).", "phono3py and FourPhonon, phonon Boltzmann transport with three-phonon scattering and randomly sampled four-phonon processes, after a fit of force constants to given forces (12 atoms, 675 three-phonon q-points): 5.3 min on 16 vCPUs (AMD EPYC).", "Together these used 11 vCPU-hours."]}}